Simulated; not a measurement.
{"formula": "Co2TiAl", "space_group": "Fm-3m", "property": "relaxed structure and ground state", "method": {"name": "r²SCAN", "program": "dft", "in_general": "The crystal is relaxed with density functional theory in a plane-wave PAW code, using r²SCAN, a meta-GGA functional, with spin. DFT starts from a learned potential's guess (PET-MAD or PET-OMat) where that lies near the starting structure, and from the starting structure too where the guess goes far. A few collinear magnetic orders are tried wherever a moment survives, and the relaxation keeps the starting symmetry unless such an order lowers it. All this is at 0 K, for perfectly ordered crystals, without zero-point energy, spin–orbit coupling, a Hubbard U or long-range dispersion forces.", "caveats": ["In our tests r²SCAN made most magnetic metals' net moments too large, a few by over half. A weak moment can be several times too large, and even a large one may not be real.", "r²SCAN puts the magnetic metals Cr, Fe and Co too low in energy beside many of their compounds, so one that has been made can seem unstable, most of all where that element is among its competing phases. In our tests, the formation energies of CoSb, Co₂P, Zr₂Co, HfCo₂, FeGe, FeSi and Cr₃Si lay about 0.1 to 0.2 eV per atom above measured ones, but those of Pt's alloys with Cr or Fe (CrPt₃, FePt, FePt₃ and Fe₃Pt) lay about as far below."]}, "notes": ["r²SCAN puts the magnetic metals Cr, Fe and Co too low in energy beside many of their compounds, so one that has been made can seem unstable, most of all where that element is among its competing phases. In our tests, the formation energies of CoSb, Co₂P, Zr₂Co, HfCo₂, FeGe, FeSi and Cr₃Si lay about 0.1 to 0.2 eV per atom above measured ones, but those of Pt's alloys with Cr or Fe (CrPt₃, FePt, FePt₃ and Fe₃Pt) lay about as far below.", "In our tests r²SCAN made most magnetic metals' net moments too large, a few by over half. A weak moment can be several times too large, and even a large one may not be real."], "values": {"volume_Å3_per_atom": 12.32, "density_g_per_cm3": 6.49, "formation_energy_eV_per_atom": -0.604, "cohesive_energy_eV_per_atom": 5.04, "band_gap_eV": 0.0, "magnetic_order": "antiferromagnetic", "net_spin_moment_μB_per_formula_unit": 0.0, "largest_atomic_spin_moment_μB": 1.11}, "structure": {"cell": {"a": 5.82}, "sites": [["Co", "8c", 0.25, 0.25, 0.25], ["Ti", "4a", 0, 0, 0], ["Al", "4b", 0.5, 0.5, 0.5]], "relaxed_in": "r²SCAN", "starting_structure": "a calculated one from the Materials Project", "before_relaxation": {"space_group": "Fm-3m", "cell": {"a": 5.799}, "sites": [["Co", "8c", 0.25, 0.25, 0.25], ["Ti", "4a", 0, 0, 0], ["Al", "4b", 0.5, 0.5, 0.5]]}}, "notes_on_the_results": {"notes": ["Relaxed Co₂TiAl: space group Fm-3m, 4 atoms in the primitive cell, 12.32 Å³ per atom, 6.49 g/cm³", "Neighbours: Co has 4 Ti at 2.52 Å, 4 Al at 2.52 Å and 6 Co at 2.91 Å. Ti has 8 Co at 2.52 Å and 6 Al at 2.91 Å. Al has 8 Co at 2.52 Å and 6 Ti at 2.91 Å.", "Formation energy: −0.604 eV per atom, from ferromagnetic fcc Co (space group Fm-3m, lower in r²SCAN than its usual form), ω-Ti (space group P6/mmm, lower in r²SCAN than its usual form) and fcc Al (space group Fm-3m).", "Cohesive energy: 5.04 eV per atom, from free atoms. The elements' own are Co 4.73, Ti 4.68, Al 3.59. The calculated values leave out spin–orbit coupling, which lowers the cohesive energy of this crystal by 0.06 eV per atom, to 4.98. That estimate has only the changes in the elements' own cohesive energies.", "Magnetism: antiferromagnetic, with no net moment. Spins are opposed in 1/3 of the Co–Co pairs at 2.91 Å and in 2/3 at 4.12 Å. The spins form alternating (100) layers, 2.9 Å apart. The moments within atomic spheres, whose radii are about 0.4 of each atom's shortest bond and so grow with it, are Co ±1.11 μB.", "This is the lowest state found from nine collinear starts. On the structure relaxed from parallel spins, rougher runs with fewer k-points give the states these energies in meV per Co, by the share of pairs that are opposed: this order (1/3 of Co–Co at 2.90 Å), −17.6; parallel (0.8 μB on Co and 0.3 μB on Ti), 0; 2/3 of Co–Co at 2.90 Å (0.8 μB on Co), +76. With each relaxed and with the full k-points, this state lies 23 meV per Co below parallel spins. The list leaves out further states, from +78 up.", "This order strains the crystal by up to 2.2%, which is averaged out in the structure above.", "Band gap (r²SCAN): none, so it is a metal. Its electrons could fill whole bands, but these overlap the next by at least 1.95 eV. The density of states at the Fermi level, averaged over about 0.1 eV, is 0.25 per eV per atom."]}, "run_times": {"this_calculation": ["r²SCAN single point, 12 runs: from 3 s (4 atoms, 9×9×9 k-mesh, light settings) to 38 s (8 atoms, 864 k-points, spin-polarised) on 4 vCPUs, summing to 3.5 min.", "r²SCAN relaxation (4 atoms, 9×9×9 k-mesh, spin-polarised, 5 steps): 8 s on 4 vCPUs (AMD EPYC).", "r²SCAN relaxation, 3 runs (spin-polarised): from 6 s (8 atoms, 392 k-points, 6 steps) to 8 s (8 atoms, 864 k-points, 5 steps) on 16 vCPUs (AMD EPYC), summing to 22 s.", "r²SCAN single point (4 atoms, 9×9×9 k-mesh, spin-polarised, light settings): 48 s on 4 vCPUs (Intel Xeon).", "r²SCAN single point with band energies (8 atoms, 864 k-points, bands at 207 k-points, spin-polarised): 10 s on 16 vCPUs (AMD EPYC).", "Together these used 26 vCPU-minutes."]}}